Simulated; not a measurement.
{"formula": "ScMgZn3", "space_group": "Cmcm", "property": "electric field gradients and quadrupole couplings", "method": {"name": "r²SCAN", "program": "dft", "known_error": "In our tests on 74 crystals, 83 quadrupole couplings of various elements lay typically 10% from the measured ones, and within 25% four times in five, though small ones can be far off."}, "notes": ["The gradients are for atoms at rest. Vzz is the tensor's principal value of largest size. A coupling is the size of eQVzz/h, for the isotope's tabulated quadrupole moment Q (Stone, IAEA, INDC(NDS)-0833, 2021). A site's number counts its element's sites in the structure's order."], "caution": "Some of these results are doubtful; see the notes after them.", "structure": {"cell": {"a": 3.169, "b": 25.23, "c": 4.341}, "sites": [["Sc", "4c", 0, 0.0739, 0.25], ["Mg", "4c", 0, 0.7851, 0.25], ["Zn", "4c", 0, 0.3781, 0.25], ["Zn", "4c", 0, 0.476, 0.25], ["Zn", "4c", 0, 0.6724, 0.25]], "relaxed_in": "r²SCAN", "starting_structure": "a calculated one from the Alexandria database"}, "values": {"sites": {"Sc": {"Vzz_1e21_V_per_m2": -2.24, "asymmetry": 0.28, "Vzz_axis": "along a (towards a neighbouring Sc)", "isotope": "45Sc", "quadrupole_coupling_size_MHz": 11.9, "highest_NQR_line_MHz": 2.54}, "Mg": {"Vzz_1e21_V_per_m2": -0.47, "asymmetry": 0.14, "isotope": "25Mg", "quadrupole_coupling_size_MHz": 2.27, "highest_NQR_line_MHz": 0.678}, "Zn1": {"Vzz_1e21_V_per_m2": 6.66, "asymmetry": 0.58, "isotope": "67Zn", "quadrupole_coupling_size_MHz": 19.6, "highest_NQR_line_MHz": 5.57}, "Zn2": {"Vzz_1e21_V_per_m2": 6.47, "asymmetry": 0.18, "isotope": "67Zn", "quadrupole_coupling_size_MHz": 19.1, "highest_NQR_line_MHz": 5.69}, "Zn3": {"Vzz_1e21_V_per_m2": 6.26, "asymmetry": 0.0, "isotope": "67Zn", "quadrupole_coupling_size_MHz": 18.5, "highest_NQR_line_MHz": 5.54}}}, "ground_state": {"method": "r²SCAN", "program": "dft", "energy_above_hull_meV_per_atom": 25, "magnetic_order": "none"}, "notes_on_the_results": {"notes": ["At Mg, Zn1, Zn2 and Zn3, a coarser mesh of k-points may change the gradient by up to a quarter, or by 0.04 × 10²¹ V/m² where it is small."]}, "run_times": {"this_property": ["r²SCAN single point with electric field gradients, 2 runs (10 atoms): 15 s (1,280 k-points) and 25 s (2,700 k-points) on 16 vCPUs (AMD EPYC)."]}}